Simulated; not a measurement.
{"formula": "LaCO", "space_group": "C2/m", "property": "point defect", "of": {"defect": "interstitial H"}, "method": {"name": "HSE06 supercell at one k-point, with the atoms held where r²SCAN left them after a search in PBEsol, and corrected for its size", "program": "VASP 6.6.1, with our DFT code for the band gap and the permittivities, and pydefect 0.10.1 for the correction", "known_error": "This sort of defect wasn't checked systematically, but donors' levels deeper than 0.1 eV were 0.3 eV from measured ones on average, and anion vacancies' 0.5 eV."}, "notes": ["Charges from +1 to −1 were calculated, in a supercell of 48 atoms whose images lie 9.7 Å apart. There, at one mean-value k-point, away from Γ, VASP relaxed twelve defect structures with PBEsol, and then, with r²SCAN, the best at each charge that the defect held. A relaxation stops, often at its first step in the second functional, once it is predicted to gain under 4 meV more in the first or 8 meV in the second, and that gain is counted. One that runs out of steps may have up to 50 meV left. The size correction (after Kumagai and Oba) uses a static permittivity of 12.9 to 15.1 by axis.", "Only its likeliest places were calculated, so a lower one may have been missed. Only the nearest neighbours are listed, so longer bonds may be left out.", "The remaining notes are on the crystal's structure and ground state.", "The gap in r²SCAN is typically 20 to 30% too narrow, by our tests."], "caution": "Some of these results are doubtful; see the notes after them.", "values": {"host_band_gap_eV": 4.42, "stable_charges": [1, -1], "transition_levels": [{"charges": "+1/-1", "above_valence_band_eV": 3.02, "below_conduction_band_eV": 1.4}]}, "structure": {"cell": {"a": 7.087, "b": 4.003, "c": 7.351, "beta": 95.47}, "sites": [["La", "4i", 0.184, 0, 0.2077], ["C", "4i", 0.4594, 0, 0.5718], ["O", "4i", 0.1524, 0, 0.8794]], "relaxed_in": "r²SCAN", "starting_structure": "a calculated one from the Materials Project"}, "ground_state": {"method": "r²SCAN", "program": "our DFT code", "energy_above_hull_meV_per_atom": 34, "magnetic_order": "none"}, "notes_on_the_results": {"notes": ["VASP then ran HSE06 on three of the defect's structures and on the perfect cell, with the atoms held. Those are the states that were stable in r²SCAN or might become so, and the hybrid hasn't tested any other charge. The valence-band top is the perfect cell's highest level, moved by r²SCAN's step from its k-point to the true top, and the gap of 4.4 eV is HSE06's by our DFT code.", "As the Fermi level rises through the gap, the defect's charge goes from +1 to −1. (+1/−1) lies 3.02 eV above the valence-band top and 1.40 eV below the conduction-band bottom. It takes more than one electron at once (negative U), and there the charge 0 lies 0.33 eV higher.", "Counting from the valence-band top, the study from r²SCAN's energies, in the same gap, has (+1/0) at 2.86 eV; (0/−1) at 3.02 eV. That study's energy at a charge of 0 isn't plain r²SCAN's, whose self-interaction tends to spread a carrier. The trapped electron's energy is taken from its orbital, as calculated in the same structure without that carrier. Not all of that study's levels are settled.", "At a charge of +1, it has 1 C at 1.08 Å, and one C atom has moved 1.0 Å towards it. At a charge of −1, it has 6 O at 2.59 to 2.63 Å, 6 La at 2.68 to 2.76 Å and 2 C at 3.15 Å.", "With self-interaction taken out, the study in r²SCAN traps an electron 1.57 eV from the conduction-band bottom, at a charge of 0. Methods can differ by half an eV or more on such a carrier, even on one structure.", "Much of the conduction-band bottom lies on La, whose 4f levels r²SCAN misplaces, so the defect's levels are less sure than usual.", "HSE06 often makes so wide a gap too narrow, by a few tenths of an eV or, in the widest, by over 2 eV, so levels may lie further from one edge or both than is given, and one just inside the true gap may be missed."]}, "run_times": {"this_property": ["Our DFT code, r²SCAN single point (6 atoms, 96 k-points): 7 s on 4 vCPUs (AMD EPYC).", "Our DFT code, HSE06 single point with band energies (6 atoms, 50 k-points, bands at 3 k-points): 30 s on 16 vCPUs (AMD EPYC).", "Our DFT code, r²SCAN single point with band energies (6 atoms, 192 k-points, bands at 4 k-points): 9 s on 4 vCPUs (AMD EPYC).", "Our DFT code, r²SCAN DFPT Γ-point phonons, permittivity and Born charges with their ground state (6 atoms, 96 k-points, further k-points of its own for the field's response): 13 s on 16 vCPUs (AMD EPYC).", "pydefect, finite-size charge corrections, 25 runs: 2 to 5 s each on 4 vCPUs, summing to 67 s.", "Its runs, timed or not, include those on the perfect crystal, and the semilocal search for the defect's structures."]}}